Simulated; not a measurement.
{"formula": "Rb2AgPSe4", "space_group": "P-1", "property": "spin–orbit splittings at the band edges", "method": {"name": "r²SCAN with spin–orbit coupling", "program": "dft", "known_error": "In our tests on 11 semiconductors with no atom heavier than tellurium, r²SCAN's split-off energies were typically 5% under the measured ones (in Carrier and Wei, arXiv:cond-mat/0403409), while its gaps are usually too narrow, and its spin splittings have had only one test against measurement (Sakano et al., arXiv:1205.3005)."}, "notes": ["The bands, and so the gap, were made self-consistent with spin–orbit coupling, with no atom moved.", "The crystal has an inversion, which with time reversal keeps every level twofold, so no band's spins are split.", "Coordinates of k are in the reciprocal axes of the conventional cell.", "The remaining notes are on the crystal's structure and ground state.", "r²SCAN+rVV10 puts Cu's and Ag's filled d levels too high, so such a compound's gap is typically 0.6 to 1.1 eV too narrow, and can close."], "values": {"r²SCAN_gap_without_the_coupling_eV": 1.74, "r²SCAN_gap_with_the_coupling_eV": 1.73, "valence_top_at": "zone-boundary point k = (0, 0, 0.5)", "conduction_bottom_at": "Γ", "valence_spin_splitting_meV": 0, "valence_spin_splitting_coefficient_α_eV_Å": 0, "conduction_spin_splitting_meV": 0, "conduction_spin_splitting_coefficient_α_eV_Å": 0}, "structure": {"cell": {"a": 6.899, "b": 7.135, "c": 11.286, "alpha": 94.96, "beta": 107.94, "gamma": 111.48}, "sites": [["Rb", "2i", 0.0597, 0.0152, 0.3074], ["Rb", "2i", 0.3561, 0.731, 0.1049], ["Ag", "2i", 0.2894, 0.583, 0.416], ["P", "2i", 0.367, 0.6513, 0.7341], ["Se", "2i", 0.0661, 0.574, 0.7878], ["Se", "2i", 0.3343, 0.362, 0.6208], ["Se", "2i", 0.3294, 0.2194, 0.0924], ["Se", "2i", 0.3785, 0.8806, 0.6126]], "relaxed_in": "r²SCAN+rVV10", "starting_structure": "a guess, made by putting other elements into another crystal's structure, and relaxing or resizing it with learned potentials"}, "ground_state": {"method": "r²SCAN+rVV10", "program": "dft", "energy_above_hull_meV_per_atom": 2, "magnetic_order": "none"}, "notes_on_the_results": {"notes": ["Without the coupling, neither edge is a threefold level that lies clear of the other bands, so no split-off energy is given."]}, "run_times": {"this_property": ["r²SCAN single point (16 atoms, 24 k-points): 72 s on 4 vCPUs (Intel Xeon).", "r²SCAN single point (16 atoms, 90 k-points): 19 s on 16 vCPUs (Intel Xeon).", "r²SCAN single point with band energies, 2 runs (16 atoms, 24 k-points): 9 s (bands at 22 k-points) and 20 s (bands at 91 k-points) on 16 vCPUs (Intel Xeon).", "r²SCAN+SOC single point with band energies (16 atoms, 24 k-points, with a search for the band edges over many further k-points): 35 s on 16 vCPUs (Intel Xeon).", "Together these used 27 vCPU-minutes."]}}